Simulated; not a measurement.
{"formula": "Mn2Pt4Cu3", "space_group": "C2/m", "property": "magnetic moments under pressure", "method": {"name": "r²SCAN, from cells of slightly less and more volume with the shape and atoms relaxed, at 0 K", "program": "dft", "known_error": "In our tests of r²SCAN on three strongly magnetic metals, the net moment's fall with pressure was within 12% of the measured one in two of them, but three times too small in YFe₂, and in 29 crystals whose d ln m/d ln V was 1 or more, another meta-GGA found no magnetic order in half, and typically differed by a factor of two in the rest."}, "notes": ["The values leave out spin–orbit coupling.", "The remaining notes are on the crystal's structure and ground state.", "r²SCAN can give a metal moments that are too large, or that the real one lacks, and can choose the wrong order."], "structure": {"cell": {"a": 8.367, "b": 3.87, "c": 8.061, "beta": 107.08}, "sites": [["Mn", "4i", 0.3286, 0, 0.7763], ["Pt", "4i", 0.011, 0, 0.3374], ["Pt", "4i", 0.3353, 0, 0.1126], ["Cu", "2a", 0, 0, 0], ["Cu", "4i", 0.3383, 0, 0.4485]], "relaxed_in": "r²SCAN", "starting_structure": "a calculated one from the Alexandria database"}, "values": {"log_moment_slope_with_log_volume": 0.42, "hydrostatic_bulk_modulus_GPa": 188}, "ground_state": {"method": "r²SCAN", "program": "dft", "energy_above_hull_meV_per_atom": 33, "magnetic_order": "antiferromagnetic"}, "notes_on_the_results": {"notes": ["With 2% less and more volume (steps of 0.02 in ln V), and the shape and atoms relaxed, in the same magnetic order, the pressure changes by +3.95 and −3.57 GPa, which is a bulk modulus of 188 GPa. Each 1% of volume changes a by 0.34%, b by 0.32% and c by 0.35%, and the angles too.", "The integral of the spin density's size, which is 1.02 μB per atom, changes by −0.87% when squeezed and by +0.83% when stretched, so d ln m/d ln V is 0.42."]}, "run_times": {"this_property": ["r²SCAN relaxation in a fixed cell, 9 runs (18 atoms, 405 k-points, spin-polarised): from 52 s to 1.9 min (both of those: 3 steps) on 16 vCPUs (Intel Xeon), summing to 12 min."]}}